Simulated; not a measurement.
{"formula": "YAl3N4", "space_group": "Cm", "property": "a dopant's or impurity's charge states, levels and formation energy", "of": {"defect": "Li on Y's site"}, "series": ["Guests on Y's site in YAl3N4 (Cm)", "Li on Y's site in different crystals"], "results": {"r²SCAN": {"method": {"name": "r²SCAN supercell at one k-point, searched from several starting structures in PBEsol, corrected for its size, and set against HSE06's band edges, with the energies of the states that are stable or nearly so from a larger supercell of 144 atoms", "program": "VASP 6.6.1 for the supercells and the alignment of the band edges, and our DFT code for the host's permittivities, gap in HSE06 and competing phases, with our own scripts for the search, the relaxations and the size correction", "known_error": "As it's run here, against 16 measured levels of s and p elements on a site (12 in Si or Ge), this method was 0.09 eV off on average, or 7% of the gap (34% at worst), where guessing mid-gap is 31% off. That passed our mark. It gave no value for 2 more. The tests of the method as it's run here weren't blind: the calculation, and our rules for which values count, were refined after results on those cases had been seen, though nothing was fitted to them. Formation energies were checked only for 8 interstitial 3d metals in Si, and were 0.43 eV (16%) from measured ones on average, and mostly too low.", "formation_energies": "They are VASP's, all shifted by under 0.01 eV, which is our DFT code's difference from it on single points at a charge of 0, each with its own elements. That is because VASP's PAW files here are lighter."}, "values": {"host_band_gap_in_HSE06_eV": 3.71, "stable_charges": [2, 1, 0, -1, -2], "transition_levels": [{"charges": "+2/+1", "above_valence_band_eV": 0.46, "below_conduction_band_eV": 3.25}, {"charges": "+1/0", "above_valence_band_eV": 1.18, "below_conduction_band_eV": 2.53}, {"charges": "0/-1", "above_valence_band_eV": 1.86, "below_conduction_band_eV": 1.85}, {"charges": "-1/-2", "above_valence_band_eV": 2.12, "below_conduction_band_eV": 1.59}], "formation_energy_with_fermi_level_at_valence_band_top_eV": {"+2": -0.89, "+1": -0.43, "0": 0.75, "-1": 2.61, "-2": 4.74}, "formation_energy_with_fermi_level_in_mid_gap_eV": 0.75, "growth_for_these_energies": {"favours_the_defect": "most", "chemical_potentials_from_elements_at_0_K_eV": {"Li": -0.56, "Y": -2.89}, "in_equilibrium_with": ["the phases into which the crystal would decompose, in its place", "N₂ gas at 1000 K and 1 bar", "solid Li₃AlN₂ from the Materials Project", "solid AlN from the Materials Project", "solid YN from the Materials Project"]}, "unpaired_electrons": {"+2": 0, "+1": 1, "0": 0, "-1": 1, "-2": 0}, "capture_of_a_carrier": {"charge_before": -1, "captures": "hole", "zero_phonon_line_eV": 1.86, "relaxation_energy_eV": 1.29, "mean_phonon_energy_meV": null, "huang_rhys_factor": null, "classical_barrier_to_nonradiative_capture_eV": 0.06, "emission_peak_if_radiative_eV": null, "emission_width_at_300_K_eV": null}}, "bader_charges": {"method": "Bader's partition of r²SCAN's density in our DFT code, on VASP's structures and spins, in units of e. They are usually much smaller than formal charges.", "by_the_cell's_charge": {"+2": {"guest": 0.86, "atom_that_it_replaces": 1.93, "nearest_neighbours": [{"element": "N", "count": 4, "mean_charge": -1.71, "in_the_perfect_crystal": -2.27}]}, "+1": {"guest": 0.86, "atom_that_it_replaces": 1.93, "nearest_neighbours": [{"element": "N", "count": 4, "mean_charge": -1.85, "in_the_perfect_crystal": -2.27}]}, "0": {"guest": 0.85, "atom_that_it_replaces": 1.93, "nearest_neighbours": [{"element": "N", "count": 4, "mean_charge": -2.02, "in_the_perfect_crystal": -2.27}]}, "−1": {"guest": 0.87, "atom_that_it_replaces": 1.93, "nearest_neighbours": [{"element": "N", "count": 4, "mean_charge": -2.21, "in_the_perfect_crystal": -2.27}]}, "−2": {"guest": 0.87, "atom_that_it_replaces": 1.93, "nearest_neighbours": [{"element": "N", "count": 4, "mean_charge": -2.36, "in_the_perfect_crystal": -2.27}]}}}, "second_code": {"method": "Our DFT code repeated the stable states in r²SCAN as single points on VASP's structures and spins, with its own PAW files and its own energies of the elements. It then searched each for a lower electronic state, with the spin free and the atoms held. The structures, the band edges, any change in a larger supercell and any hydrogen-like estimate are taken from the first calculation, so those aren't checked.", "levels_above_valence_band": {"(+2/+1)": {"VASP_eV": 0.46, "dft_eV": 0.5, "difference_as_percent_of_the_gap": 1.2}, "(+1/0)": {"VASP_eV": 1.18, "dft_eV": 1.21, "difference_as_percent_of_the_gap": 0.9}, "(0/−1)": {"VASP_eV": 1.86, "dft_eV": 1.88, "difference_as_percent_of_the_gap": 0.4}, "(−1/−2)": {"VASP_eV": 2.12, "dft_eV": 2.11, "difference_as_percent_of_the_gap": -0.2}}, "formation_energy_from_the_elements_in_mid_gap": {"VASP_eV": 3.09, "dft_eV": 3.08, "difference_as_percent": -0.1}, "search_by_charge": {"+2": "It found no state more than 0.05 eV lower.", "+1": "It found no state more than 0.05 eV lower.", "0": "It found no state more than 0.05 eV lower.", "−1": "It found no state more than 0.05 eV lower.", "−2": "It found no state more than 0.05 eV lower."}}, "g0w0": {"method": "Our DFT code ran G₀W₀ from r²SCAN, without spin–orbit coupling, on the host's own cell, with a k-mesh of 4×3×4, and on the defect's closed shells, with the supercell's 72 sites and one k-point. A closed shell's quasiparticle gives the level with the atoms held, and our own code corrects that for the cell's size, taking its charge as a point. VASP's energy of the relaxation that follows is added where an electron leaves, and subtracted where one arrives. A level that takes several electrons at once is the mean of its steps. These levels weren't converged in the cell's size or checked against measurements, and a d or f level can depend strongly on the functional from which G₀W₀ starts.", "host's_gap_eV": 4.09, "levels": {"(+2/+1)": {"r²SCAN's_level_as_percent_of_HSE06's_gap": 12, "G₀W₀'s_level_above_its_valence_band_eV": 0.48, "as_percent_of_its_gap": 12, "steps": [{"from_charge": 2, "to_charge": 1, "G₀W₀'s_level_with_the_atoms_held_eV": 1.26, "r²SCAN's_relaxation_energy_in_the_first_supercell_eV": 0.75, "change_in_a_larger_supercell_eV": -0.03}]}, "(+1/0)": {"r²SCAN's_level_as_percent_of_HSE06's_gap": 32, "G₀W₀'s_level_above_its_valence_band_eV": 1.02, "as_percent_of_its_gap": 25, "steps": [{"from_charge": 0, "to_charge": 1, "G₀W₀'s_level_with_the_atoms_held_eV": 0.37, "r²SCAN's_relaxation_energy_in_the_first_supercell_eV": 0.72, "change_in_a_larger_supercell_eV": -0.07}]}, "(0/−1)": {"r²SCAN's_level_as_percent_of_HSE06's_gap": 50, "G₀W₀'s_level_above_its_valence_band_eV": 2.09, "as_percent_of_its_gap": 51, "steps": [{"from_charge": 0, "to_charge": -1, "G₀W₀'s_level_with_the_atoms_held_eV": 4.81, "r²SCAN's_relaxation_energy_in_the_first_supercell_eV": 2.97, "change_in_a_larger_supercell_eV": 0.25}]}, "(−1/−2)": {"r²SCAN's_level_as_percent_of_HSE06's_gap": 57, "G₀W₀'s_level_above_its_valence_band_eV": 2.09, "as_percent_of_its_gap": 51, "steps": [{"from_charge": -2, "to_charge": -1, "G₀W₀'s_level_with_the_atoms_held_eV": 1.37, "r²SCAN's_relaxation_energy_in_the_first_supercell_eV": 0.64, "change_in_a_larger_supercell_eV": 0.08}]}}}}, "HSE06": {"method": {"name": "HSE06 supercell at one k-point, with the atoms relaxed from where r²SCAN left them after a search in PBEsol, and corrected for its size, with r²SCAN's changes of energy in a larger supercell of 144 atoms", "program": "Our DFT code, after the semilocal runs in VASP 6.6.1, with our own scripts for the search, the relaxations and the size correction", "known_error": "As it's run here, against 18 measured levels of s and p elements on a site (13 in Si or Ge), this method was 0.08 eV off on average, or 9% of the gap (36% at worst), and mostly too high, where guessing mid-gap is 32% off. That passed our mark. The tests of the method as it's run here weren't blind: the calculation, and our rules for which values count, were refined after results on those cases had been seen, though nothing was fitted to them."}, "values": {"host_band_gap_eV": 3.73, "stable_charges": [2, 1, 0, -2], "further_charges_may_be_stable": true, "transition_levels": [{"charges": "+2/+1", "above_valence_band_eV": 0.46, "below_conduction_band_eV": 3.27}, {"charges": "+1/0", "above_valence_band_eV": 1.15, "below_conduction_band_eV": 2.58}, {"charges": "0/-2", "above_valence_band_eV": 1.97, "below_conduction_band_eV": 1.76}]}}, "DD-RSH-CAM": {"method": {"name": "DD-RSH-CAM supercell at one k-point, with the atoms relaxed from where r²SCAN left them after a search in PBEsol, and corrected for its size, with r²SCAN's changes of energy in a larger supercell of 144 atoms", "program": "Our DFT code, after the semilocal runs in VASP 6.6.1, with our own scripts for the search, the relaxations and the size correction", "known_error": "As it's run here, against 16 measured levels of s and p elements on a site (13 in Si or Ge), this method was 0.10 eV off on average, or 10% of the gap (42% at worst), and mostly too high, where guessing mid-gap is 31% off. That passed our mark. It gave no value for 2 more. The tests of the method as it's run here weren't blind: the calculation, and our rules for which values count, were refined after results on those cases had been seen, though nothing was fitted to them."}, "values": {"host_band_gap_eV": 4.26, "stable_charges": [2, 1, 0, -1, -2], "transition_levels": [{"charges": "+2/+1", "above_valence_band_eV": 0.93, "below_conduction_band_eV": 3.33}, {"charges": "+1/0", "above_valence_band_eV": 1.67, "below_conduction_band_eV": 2.59}, {"charges": "0/-1", "above_valence_band_eV": 2.33, "below_conduction_band_eV": 1.93}, {"charges": "-1/-2", "above_valence_band_eV": 2.42, "below_conduction_band_eV": 1.84}], "capture_of_a_carrier": {"charge_before": -1, "captures": "hole", "zero_phonon_line_eV": 2.33, "relaxation_energy_eV": 2.04, "mean_phonon_energy_meV": null, "huang_rhys_factor": null, "classical_barrier_to_nonradiative_capture_eV": 0.01, "emission_peak_if_radiative_eV": null, "emission_width_at_300_K_eV": null}}}}, "formation_energy_from_the_elements_in_mid_gap": {"about": "The guest comes from its element at 0 K, and any atom that it replaces returns to its own, so no compound limits their chemical potentials. The Fermi level is in the middle of HSE06's gap, and each method has its own lowest charge there. The elements have r²SCAN's structures and magnetic orders in each method, but for weak moments and moves worth under 0.05 eV, and any change that r²SCAN found in a larger supercell is added in each. Unless it's noted otherwise, the r²SCAN and rev-vdW-DF2 values are VASP's, shifted by our DFT code's difference from it on single points in r²SCAN. The HSE06 value comes from the same code and supercells as its levels, with no dispersion forces. The rev-vdW-DF2 value comes from single points in VASP on r²SCAN's structures and spins, at each charge within 0.5 eV of the lowest in r²SCAN. HSE06's and rev-vdW-DF2's formation energies haven't been checked against measurements. HSE06's value rests on elemental Y, and a hybrid is poorly suited to a metal with partly filled d bands.", "r²SCAN": {"program": "VASP, shifted towards our DFT code", "charge": 0, "energy_eV": 3.08}, "HSE06": {"program": "our DFT code", "charge": 0, "energy_eV": 3.19, "by_charge_with_fermi_level_at_valence_band_top_eV": {"+2": 1.58, "+1": 2.04, "0": 3.19, "−2": 7.14}}, "rev-vdW-DF2": {"program": "VASP, shifted towards our DFT code", "charge": 0, "energy_eV": 2.67}, "agreement": {"on_the_sign": "they agree", "spread_eV": 0.52, "spread_as_percent_of_the_mean_size": 17}}, "explaining_quantities": {"about": "These are for the first supercell, and the charges that came out stable, except those whose energy is only an estimate. Each functional relaxes from the last one's structure, and stops once it's predicted to gain under 8 meV more (16 in r²SCAN, after its first step), so distances may be a few hundredths of an Å off its own minimum, or still the last one's. One k-point can split bonds that should be equal, by as much as 6% for a soft centre in a narrow gap, and so a splitting of that size doesn't show a real distortion. A guest's move off its site may be false too. Orbitals are Kohn–Sham ones at the supercell's one k-point, which misses the band edges, and count from that functional's own valence-band top with no correction for the cell's charge, so they aren't transition levels. The nearest atoms needn't all be bonded.", "host_band_edges_on_r²SCAN's_structure_with_the_mean_potentials_aligned": {"r²SCAN": {"valence_band_top_eV": 0.0, "conduction_band_bottom_eV": 2.99}, "HSE06": {"valence_band_top_eV": -0.67, "conduction_band_bottom_eV": 3.04}}, "host_static_permittivity_in_r²SCAN_principal_values": [9.7, 9.8, 11.6], "r²SCAN": {"moments_and_shares": "within VASP's atomic spheres", "nearest_atoms_of_the_replaced_atom_Å": {"N": [2.13, 2.13, 2.2, 2.21]}, "by_charge": {"+2": {"nearest_atoms_Å": {"N": [1.87, 1.88, 2.11, 2.11]}, "guest_off_its_site_Å": 0.51, "largest_move_of_a_host_atom_Å": 0.99, "the_cell's_moment_μB": 0, "highest_filled_orbital": {"eV": -0.04, "percent_on_the_guest": 1}, "lowest_empty_orbital": {"eV": 0.64, "percent_on_the_guest": 2}}, "+1": {"nearest_atoms_Å": {"N": [1.9, 1.91, 2.02, 2.02]}, "guest_off_its_site_Å": 0.47, "largest_move_of_a_host_atom_Å": 0.93, "the_cell's_moment_μB": 1, "moment_on_the_guest_μB": 0.01, "highest_filled_orbital": {"eV": 0.01, "percent_on_the_guest": 2}, "lowest_empty_orbital": {"eV": 1.25, "percent_on_the_guest": 3}}, "0": {"nearest_atoms_Å": {"N": [1.93, 1.93, 1.94, 1.95]}, "guest_off_its_site_Å": 0.4, "largest_move_of_a_host_atom_Å": 0.83, "the_cell's_moment_μB": 0, "highest_filled_orbital": {"eV": 0.37, "percent_on_the_guest": 3}, "lowest_empty_orbital": {"eV": 3.59, "percent_on_the_guest": 0}}, "-1": {"no_atom_moved_in_this_functional": true, "nearest_atoms_Å": {"N": [2.0, 2.0, 2.03, 2.04]}, "guest_off_its_site_Å": 0.17, "largest_move_of_a_host_atom_Å": 0.29, "the_cell's_moment_μB": 1, "moment_on_the_guest_μB": 0.0, "highest_filled_orbital": {"eV": 0.22, "percent_on_the_guest": 3}, "lowest_empty_orbital": {"eV": 1.19, "percent_on_the_guest": 1}}, "-2": {"no_atom_moved_in_this_functional": true, "nearest_atoms_Å": {"N": [2.0, 2.0, 2.11, 2.11]}, "guest_off_its_site_Å": 0.04, "largest_move_of_a_host_atom_Å": 0.14, "the_cell's_moment_μB": 0, "highest_filled_orbital": {"eV": 0.69, "percent_on_the_guest": 2}, "lowest_empty_orbital": {"eV": 3.89, "percent_on_the_guest": 0}}}}, "HSE06": {"moments_and_shares": "Hirshfeld's and Voronoi's, in our DFT code", "nearest_atoms_of_the_replaced_atom_Å": {"N": [2.12, 2.12, 2.19, 2.21]}, "by_charge": {"+2": {"nearest_atoms_Å": {"N": [1.84, 1.86, 2.13, 2.14]}, "guest_off_its_site_Å": 0.57, "largest_move_of_a_host_atom_Å": 1.02, "the_cell's_moment_μB": 0, "highest_filled_orbital": {"eV": 0.03, "percent_on_the_guest": 1}, "lowest_empty_orbital": {"eV": 2.0, "percent_on_the_guest": 6}}, "+1": {"nearest_atoms_Å": {"N": [1.89, 1.9, 2.02, 2.02]}, "guest_off_its_site_Å": 0.48, "largest_move_of_a_host_atom_Å": 0.94, "the_cell's_moment_μB": 1, "moment_on_the_guest_μB": 0.03, "highest_filled_orbital": {"eV": 0.04, "percent_on_the_guest": 3}, "lowest_empty_orbital": {"eV": 2.36, "percent_on_the_guest": 7}}, "0": {"nearest_atoms_Å": {"N": [1.92, 1.93, 1.94, 1.95]}, "guest_off_its_site_Å": 0.4, "largest_move_of_a_host_atom_Å": 0.83, "the_cell's_moment_μB": 0, "highest_filled_orbital": {"eV": 0.36, "percent_on_the_guest": 5}, "lowest_empty_orbital": {"eV": 4.45, "percent_on_the_guest": 0}}, "-2": {"nearest_atoms_Å": {"N": [1.99, 1.99, 2.11, 2.11]}, "guest_off_its_site_Å": 0.04, "largest_move_of_a_host_atom_Å": 0.14, "the_cell's_moment_μB": 0, "highest_filled_orbital": {"eV": 0.68, "percent_on_the_guest": 2}, "lowest_empty_orbital": {"eV": 4.68, "percent_on_the_guest": 0}}}}, "DD-RSH-CAM": {"moments_and_shares": "Hirshfeld's and Voronoi's, in our DFT code", "nearest_atoms_of_the_replaced_atom_Å": {"N": [2.12, 2.12, 2.19, 2.21]}, "by_charge": {"+2": {"nearest_atoms_Å": {"N": [1.84, 1.86, 2.14, 2.15]}, "guest_off_its_site_Å": 0.59, "largest_move_of_a_host_atom_Å": 1.03, "the_cell's_moment_μB": 0, "highest_filled_orbital": {"eV": 0.15, "percent_on_the_guest": 1}, "lowest_empty_orbital": {"eV": 2.94, "percent_on_the_guest": 7}}, "+1": {"nearest_atoms_Å": {"N": [1.89, 1.9, 2.02, 2.03]}, "largest_move_of_a_host_atom_Å": 0.95, "the_cell's_moment_μB": 1, "moment_on_the_guest_μB": 0.02, "highest_filled_orbital": {"eV": 0.07, "percent_on_the_guest": 2}, "lowest_empty_orbital": {"eV": 3.36, "percent_on_the_guest": 8}}, "0": {"nearest_atoms_Å": {"N": [1.92, 1.93, 1.94, 1.95]}, "guest_off_its_site_Å": 0.4, "largest_move_of_a_host_atom_Å": 0.83, "the_cell's_moment_μB": 0, "highest_filled_orbital": {"eV": 0.38, "percent_on_the_guest": 5}, "lowest_empty_orbital": {"eV": 5.1, "percent_on_the_guest": 0}}, "-1": {"nearest_atoms_Å": {"N": [2.0, 2.0, 2.03, 2.03]}, "guest_off_its_site_Å": 0.18, "largest_move_of_a_host_atom_Å": 0.29, "the_cell's_moment_μB": 1, "moment_on_the_guest_μB": 0.01, "highest_filled_orbital": {"eV": 0.41, "percent_on_the_guest": 3}, "lowest_empty_orbital": {"eV": 3.09, "percent_on_the_guest": 2}}, "-2": {"nearest_atoms_Å": {"N": [2.0, 2.0, 2.12, 2.13]}, "guest_off_its_site_Å": 0.04, "largest_move_of_a_host_atom_Å": 0.13, "the_cell's_moment_μB": 0, "highest_filled_orbital": {"eV": 0.7, "percent_on_the_guest": 3}, "lowest_empty_orbital": {"eV": 5.29, "percent_on_the_guest": 0}}}}}, "structure": {"host": {"relaxed_in": "r²SCAN", "relaxed_by": "our DFT code", "cell": {"a": 11.845, "b": 3.271, "c": 5.736, "beta": 118.34}, "sites": [["Y", "2a", 0, 0, 0], ["Al", "2a", 0.2359, 0, 0.8852], ["Al", "2a", 0.4979, 0, 0.4855], ["Al", "2a", 0.7508, 0, 0.414], ["N", "2a", 0.053, 0, 0.6809], ["N", "2a", 0.3036, 0, 0.2896], ["N", "2a", 0.5731, 0, 0.2669], ["N", "2a", 0.7878, 0, 0.784]], "starting_structure": "an ordered model of a disordered alloy, made by putting other elements into a structure from the Materials Project or the Crystallography Open Database and relaxing it with the learned potential PET-OMat"}, "defect_in_r²SCAN": {"supercell_vectors_Å": [[0.0, -9.812, 0.0], [9.133, 0.0, 5.029], [-8.634, -4.906, 5.067]], "the_16_nearest_atoms_from_the_guest_by_charge_Å": {"+2": [["N", 1.54, 0.0, -1.05], ["N", -1.78, 0.01, -0.62], ["N", 0.28, 0.66, 1.99], ["N", 0.28, -0.66, 1.99], ["Al", -1.21, 0.0, -2.49], ["Al", 1.44, 1.59, -2.08], ["Al", 1.44, -1.59, -2.09], ["Y", 0.14, -2.97, 0.65], ["Y", 0.14, 2.98, 0.65], ["Al", -2.68, -1.59, -0.07], ["Al", -2.68, 1.6, -0.07], ["Al", 3.2, 0.0, -0.11], ["N", -0.27, 1.64, -3.18], ["N", -0.27, -1.64, -3.18], ["Al", -1.41, 1.49, 3.0], ["Al", -1.41, -1.49, 3.0]], "+1": [["N", 1.54, 0.0, -1.11], ["N", -1.79, 0.0, -0.68], ["N", 0.25, 0.71, 1.87], ["N", 0.25, -0.71, 1.87], ["Al", -1.23, 0.0, -2.53], ["Al", 1.44, 1.59, -2.13], ["Y", 0.13, -2.96, 0.59], ["Y", 0.13, 2.96, 0.59], ["Al", 1.44, -1.59, -2.13], ["Al", -2.67, 1.58, -0.13], ["Al", -2.67, -1.59, -0.13], ["Al", 3.18, 0.0, -0.14], ["Al", -1.35, 1.47, 2.92], ["Al", -1.36, -1.47, 2.92], ["Al", 2.09, -1.47, 2.56], ["Al", 2.09, 1.47, 2.56]], "0": [["N", 0.23, 0.81, 1.74], ["N", 0.23, -0.81, 1.74], ["N", 1.54, -0.01, -1.18], ["N", -1.8, 0.0, -0.75], ["Al", -1.24, 0.0, -2.58], ["Y", 0.13, -2.95, 0.52], ["Y", 0.13, 2.94, 0.52], ["Al", 1.43, 1.58, -2.19], ["Al", 1.44, -1.6, -2.19], ["Al", -2.67, 1.58, -0.19], ["Al", -2.67, -1.58, -0.18], ["Al", 3.15, 0.0, -0.18], ["Al", -1.29, 1.45, 2.84], ["Al", -1.29, -1.46, 2.84], ["Al", 1.98, 1.44, 2.5], ["Al", 1.98, -1.45, 2.5]], "-1": [["N", 0.2, 1.35, 1.46], ["N", 0.2, -1.36, 1.46], ["N", 1.47, -0.01, -1.4], ["N", -1.81, 0.0, -0.93], ["Al", -1.27, 0.0, -2.75], ["Y", 0.09, 3.1, 0.18], ["Al", 3.08, 0.0, -0.4], ["Y", 0.09, -3.1, 0.18], ["Al", -2.69, 1.58, -0.41], ["Al", -2.69, -1.59, -0.41], ["Al", 1.41, 1.58, -2.41], ["Al", 1.41, -1.59, -2.41], ["Al", -1.28, 1.55, 2.57], ["Al", -1.28, -1.56, 2.57], ["Al", 1.9, 1.54, 2.22], ["Al", 1.9, -1.54, 2.23]], "-2": [["N", 0.18, 1.52, 1.29], ["N", 0.18, -1.52, 1.29], ["N", -1.83, 0.0, -1.04], ["N", 1.44, 0.0, -1.54], ["Al", 3.04, 0.0, -0.53], ["Al", -1.28, 0.0, -2.86], ["Al", -1.26, 1.58, 2.41], ["Al", -1.26, -1.59, 2.41], ["Al", 1.83, 1.57, 2.05], ["Al", 1.83, -1.57, 2.05], ["Y", 0.05, 3.17, 0.0], ["Y", 0.05, -3.17, 0.0], ["Al", -2.71, -1.59, -0.54], ["Al", -2.71, 1.59, -0.54], ["N", 2.92, 0.0, 1.51], ["Al", 1.39, 1.59, -2.54]]}}}, "notes": {"on all the methods": ["Charges from +2 to −2 were calculated, in a supercell of 72 atoms whose images lie 9.8 Å apart. There, at one mean-value k-point, away from Γ, VASP relaxed 57 defect structures with PBEsol, and then, with r²SCAN, the best at each charge that the defect held. A relaxation stops, often at its first step in the second functional, once it is predicted to gain under 4 meV more in the first or 8 meV in the second (16 after its first step), and that gain is counted. One that runs out of steps may have up to 50 meV left. The size correction (after Kumagai and Oba) uses a static permittivity of 9.7 to 11.6 by axis. Of the structures in PBEsol, 28 began from random distortions, at charges of +2, +1, 0, −1 and −2, and two of these came to no usable end. Where PBEsol left other forms near the best there, the lowest few were relaxed in r²SCAN too. That stage found no clearly lower state that is counted.", "This Li has no valence electron left to give once the defect's charge is −2, so at 0 and +2 the further holes are on the host's atoms.", "At a charge of 0 the larger supercell changed the energy by far more than is usual, so the two cells may have relaxed to different structures, and the energies and levels there are less sure.", "Only the nearest neighbours are listed, so longer bonds may be left out.", "Every value leaves out spin–orbit coupling, which in r²SCAN hardly changes the host's gap.", "The host was relaxed with its symmetry kept. On a coarser k-mesh that both codes took, VASP's gap with the supercell's PAW files differs from our DFT code's in HSE06 by −0.021 eV (−0.6%), and in DD-RSH-CAM by −0.032 eV (−0.8%).", "DD-RSH-CAM's share of exact exchange comes from the electronic permittivity in r²SCAN, and wasn't made self-consistent. Fitted to the screening in the random-phase approximation on r²SCAN's bands, its inverse range is 1.39 Å⁻¹.", "The search can still miss a lower structure. In 91 settled defects of a random sample, twelve further random starting structures at each charge that they held lowered the least energy at some Fermi level by over 0.1 eV in 11, in r²SCAN's first supercell. The median of those falls was 0.4 eV (17% of the gap), and the largest 1.9 eV. Counting unstable charges too, 27 of 424 states fell by over 0.1 eV. This record's values include no such further random structures.", "To scale any error here, 0.1 eV is 2.7% of this crystal's gap in HSE06. The tests and other runs of ours that the methods' notes cite mostly used earlier builds of the programs."], "on r²SCAN": ["Aligned by the mean electrostatic potential, HSE06's valence-band top lies 0.67 eV below r²SCAN's, and its conduction-band bottom 0.05 eV above r²SCAN's, whose gap is 2.99 eV with the supercell's settings. Unless it is said below, a deep level stays put while those edges move, so its depth changes by that edge's shift.", "With r²SCAN, VASP also relaxed the states that are stable or nearly so in a larger supercell, of 144 atoms whose images lie 12.4 Å apart, and corrected them likewise. That changed their energies by −0.41 eV at +2, −0.44 eV at +1, −0.50 eV at 0, −0.25 eV at −1, −0.24 eV at −1 with the hole trapped and −0.17 eV at −2. The results include those changes, while the structures are the first cell's. Any other charge takes the change of the nearest one that was repeated without a trapped carrier. Counting from the valence-band top, the first cell alone gave (+2/+1) at 0.49 eV; (+1/0) at 1.25 eV; (0/−1) at 1.61 eV; (−1/−2) at 2.04 eV. A still larger cell might move (0/−1) and the formation energy by up to as much again, either way.", "At a charge of −2, it has 4 N at 2.00 to 2.11 Å, where Y had 4 N at 2.12 to 2.21 Å. At a charge of −1, with one unpaired electron and 72% of the atoms' spin on two N, it has 4 N at 2.00 to 2.04 Å, where Y had 4 N at 2.12 to 2.21 Å. At a charge of 0, it has 4 N at 1.94 Å, where Y had 4 N at 2.12 to 2.21 Å, and lies 0.4 Å off the site, and 2 N atoms have moved 0.8 Å towards the defect's site, and two N have formed a bond of 1.62 Å. At a charge of +1, with one unpaired electron and 75% of the atoms' spin on two N, it has 4 N at 1.90 to 2.02 Å, where Y had 4 N at 2.12 to 2.21 Å, and lies 0.5 Å off the site, and 2 N atoms have moved 0.9 Å off their sites, and two N have formed a bond of 1.42 Å. At a charge of +2, it has 4 N at 1.87 to 2.11 Å, where Y had 4 N at 2.12 to 2.21 Å, and lies 0.5 Å off the site, and 2 N atoms have moved 1.0 Å off their sites, and two N have formed a bond of 1.32 Å.", "These energies put the crystal 276 meV per atom above its competing phases of other formulas, so it is taken as level with them, which narrows the chemical potentials' range or fixes them.", "At a charge of −1 the defect can capture a hole from the valence-band top, which frees 1.86 eV. The atoms then move, by 4.7 amu^½ Å in mass-weighted distance, and give 1.29 eV to phonons, so the emission peaks at 0.58 eV. That relaxation includes its change of +0.20 eV from the first supercell to the larger one in r²SCAN, since that cell changed the two charges' energies unequally. Of the first supercell's 1.09 eV, 0.16 eV is the correction for the cell's size, mostly for the ions' polarisation beyond it. The motion and its forces are only those within the cell. The two states' parabolas cross 0.06 eV up, which is the classical barrier to capture without light. Any error in HSE06's gap passes into these energies. With the atoms held, the captured hole's level lies near its band as the supercell's own run has that, which needn't be at the edge from which these energies count. So it may be mixed with that band's states, which would weaken the forces, and the phonons' energy, the Huang–Rhys factor and any emission's width aren't settled. By these energies so much of what the capture frees goes to phonons that it would hardly give light, so its peak is only for information. The hole is taken from its band's edge, though by this method it first traps itself in this crystal, by perhaps 0.18 eV, which would lower the zero-phonon line by as much. In our tests of an earlier version of this method in GaN, emission peaks were 0.15 to 0.9 eV too low, or 4 to 26% of its gap.", "N₂ is taken as no richer than at 1000 K and 1 bar, and all else is at 0 K. With the Fermi level less than 0.44 eV above the valence-band top, or less than 1.34 eV below the conduction-band bottom, its energy is below zero, so it would form until it had pushed the Fermi level back. No growth is in equilibrium with so unstable a crystal. ", "The level (+2/+1) lies inside r²SCAN's own valence band, and would leave the gap if it moved with that edge to HSE06's. HSE06 often makes so wide a gap too narrow, by a few tenths of an eV or, in the widest, by over 2 eV, so levels may lie further from one edge or both than is given, and one just inside the true gap may be missed. The edges' error also passes into the formation energies of charged states, and of those with a shallow or localised carrier.", "The chemical potentials rest on energies at 0 K in r²SCAN, by our DFT code, of the elements, the host and any competing phases, each relaxed within its symmetry and searched for lower magnetic states in small cells. Those phases were picked from lists of known and predicted crystals by earlier calculations and learned potentials' estimates, so one may have been missed. Unmeasured cells that seem to be only the host with a little of the guest weren't counted."], "on HSE06": ["Our DFT code then relaxed the perfect cell and six of the defect's structures in HSE06, on the same lattice. The perfect cell's atoms moved by up to 0.01 Å, which gained 0.02 eV, and the defect's structures were given the same moves beforehand. The valence-band top and the gap of 3.73 eV are HSE06's by our DFT code for the crystal's own cell, whose atoms were relaxed likewise, but on a k-mesh and with its symmetry kept. That widened the gap by 0.02 eV.", "At each structure's end our DFT code searched for a lower electronic state, with the net spin free. The atoms were held in that search, so it can miss a state that is lower only once they have moved. For the states that count it found none more than 0.03 eV lower.", "With r²SCAN, VASP also relaxed the states that are stable or nearly so in a larger supercell, of 144 atoms whose images lie 12.4 Å apart, and corrected them likewise. That changed their energies by −0.41 eV at +2, −0.44 eV at +1, −0.50 eV at 0, −0.25 eV at −1 and −0.17 eV at −2. HSE06 wasn't run in that cell, and its energies at those charges are given the same changes. A still larger cell might move a level by up to as much again, either way. Any other charge takes the change of the nearest one that was repeated without a trapped carrier. Where its own hole is spread and not trapped, that state takes the change of the one without it.", "As the Fermi level rises through the gap, the defect's charge goes from +2 to +1, then 0, then −2. (+2/+1) lies 0.46 eV above the valence-band top and 3.27 eV below the conduction-band bottom. (+1/0) lies 1.15 eV above the valence-band top and 2.58 eV below the conduction-band bottom. (0/−2) lies 1.97 eV above the valence-band top and 1.76 eV below the conduction-band bottom. It takes more than one electron at once, but there the charge −1 lies 0.05 eV higher, so near that a negative U isn't shown.", "Counting from the valence-band top, the study from r²SCAN's energies, in HSE06's gap of 3.71 eV on r²SCAN's structure, has (+2/+1) at 0.46 eV; (+1/0) at 1.18 eV; (0/−1) at 1.86 eV; (−1/−2) at 2.12 eV.", "At a charge of −2, it has 4 N at 1.99 to 2.11 Å, where Y had 4 N at 2.12 to 2.21 Å. At a charge of 0, it has 4 N at 1.93 Å, where Y had 4 N at 2.12 to 2.21 Å, and lies 0.4 Å off the site, and 2 N atoms have moved 0.8 Å towards the defect's site, and two N have formed a bond of 1.62 Å. At a charge of +1, with one unpaired electron and 73% of the atoms' spin on two N, it has 4 N at 1.89 to 2.02 Å, where Y had 4 N at 2.12 to 2.21 Å, and lies 0.5 Å off the site, and 2 N atoms have moved 0.9 Å off their sites, and two N have formed a bond of 1.41 Å. At a charge of +2, it has 4 N at 1.84 to 2.14 Å, where Y had 4 N at 2.12 to 2.21 Å, and lies 0.6 Å off the site, and 2 N atoms have moved 1.0 Å off their sites, and two N have formed a bond of 1.25 Å.", "The defect's own relaxation in HSE06 gained 0.11 eV at +2, 0.03 eV at +1, 0.01 eV at 0, 0.01 eV at −1 and 0.00 eV at −2.", "The following capture's numbers are only for information, and aren't settled, since one of its two states isn't counted as stable. At a charge of −2 the defect can capture a hole from the valence-band top, which frees 1.93 eV. The atoms then move, by 1.9 amu^½ Å in mass-weighted distance, and give 0.73 eV to phonons, so the emission peaks at 1.20 eV. Of that relaxation, 0.21 eV is the correction for the cell's size, mostly for the ions' polarisation beyond it. The motion and its forces are only those within the cell. By the forces that set off that motion, the phonons' mean energy is 64 meV, and so the Huang–Rhys factor is 11. That makes the band 0.51 eV wide at half its height in the cold, and 0.55 eV at 300 K. The two states' parabolas cross 0.49 eV up, which is the classical barrier to capture without light. Any error in HSE06's gap passes into these energies. This capture is at the level (−1/−2), 1.93 eV above the valence-band top and 1.80 eV below the conduction-band bottom. That isn't among the levels above, since the state at a charge of −1 misses being stable by 0.05 eV where it comes nearest. In that state, with one unpaired electron and 77% of the atoms' spin on two N, it has 4 N at 1.99 to 2.03 Å, where Y had 4 N at 2.12 to 2.21 Å.", "HSE06 often makes so wide a gap too narrow, by a few tenths of an eV or, in the widest, by over 2 eV, so levels may lie further from one edge or both than is given, and one just inside the true gap may be missed.", "The search can miss holes that are trapped on separate anions, and the hybrid was given a further start for them only where its notes say so, on one choice of atoms. So a state with several holes may lie lower than any here, by some tenths of an eV or more, which would move or add levels on the valence band's side."], "on DD-RSH-CAM": ["Our DFT code then relaxed the perfect cell and six of the defect's structures in DD-RSH-CAM, on the same lattice. The perfect cell's atoms moved by up to 0.01 Å, which gained 0.03 eV, and the defect's structures were given the same moves beforehand. The valence-band top and the gap of 4.26 eV are DD-RSH-CAM's by our DFT code for the crystal's own cell, whose atoms were relaxed likewise, but on a k-mesh and with its symmetry kept. That widened the gap by 0.04 eV. DD-RSH-CAM's share of exact exchange falls from 100% at short range to 20% at long range, which is the inverse of the crystal's electronic permittivity, and is half way between at 0.3 Å.", "At each structure's end our DFT code searched for a lower electronic state, with the net spin free. The atoms were held in that search, so it can miss a state that is lower only once they have moved. For the states that count it found none more than 0.03 eV lower.", "With r²SCAN, VASP also relaxed the states that are stable or nearly so in a larger supercell, of 144 atoms whose images lie 12.4 Å apart, and corrected them likewise. That changed their energies by −0.41 eV at +2, −0.44 eV at +1, −0.50 eV at 0, −0.25 eV at −1 and −0.17 eV at −2. DD-RSH-CAM wasn't run in that cell, and its energies at those charges are given the same changes. A still larger cell might move a level by up to as much again, either way. Any other charge takes the change of the nearest one that was repeated without a trapped carrier. Where its own hole is spread and not trapped, that state takes the change of the one without it.", "As the Fermi level rises through the gap, the defect's charge goes from +2 to +1, then 0, then −1, then −2. (+2/+1) lies 0.93 eV above the valence-band top and 3.33 eV below the conduction-band bottom. (+1/0) lies 1.67 eV above the valence-band top and 2.59 eV below the conduction-band bottom. (0/−1) lies 2.33 eV above the valence-band top and 1.93 eV below the conduction-band bottom. (−1/−2) lies 2.42 eV above the valence-band top and 1.84 eV below the conduction-band bottom.", "Counting from the valence-band top, the study from r²SCAN's energies, in HSE06's gap of 3.7 eV, has (+2/+1) at 0.46 eV; (+1/0) at 1.18 eV; (0/−1) at 1.86 eV; (−1/−2) at 2.12 eV. That puts (+2/+1) 3.25 eV, (+1/0) 2.53 eV, (0/−1) 1.85 eV and (−1/−2) 1.59 eV below HSE06's conduction-band bottom.", "At a charge of −2, it has 4 N at 2.00 to 2.13 Å, where Y had 4 N at 2.12 to 2.21 Å. At a charge of −1, with one unpaired electron and 80% of the atoms' spin on two N, it has 4 N at 2.00 to 2.03 Å, where Y had 4 N at 2.12 to 2.21 Å. At a charge of 0, it has 4 N at 1.92 to 1.95 Å, where Y had 4 N at 2.12 to 2.21 Å, and lies 0.4 Å off the site, and 2 N atoms have moved 0.8 Å towards the defect's site, and two N have formed a bond of 1.62 Å. At a charge of +1, with one unpaired electron and 76% of the atoms' spin on two N, it has 4 N at 1.89 to 2.03 Å, where Y had 4 N at 2.12 to 2.21 Å, and lies 0.5 Å off the site, and 2 N atoms have moved 0.9 Å off their sites, and two N have formed a bond of 1.38 Å. At a charge of +2, it has 4 N at 1.84 to 2.15 Å, where Y had 4 N at 2.12 to 2.21 Å, and lies 0.6 Å off the site, and 2 N atoms have moved 1.0 Å off their sites, and two N have formed a bond of 1.24 Å.", "The defect's own relaxation in DD-RSH-CAM gained 0.20 eV at +2, 0.05 eV at +1, 0.02 eV at 0, 0.01 eV at −1 and 0.01 eV at −2.", "At a charge of −1 the defect can capture a hole from the valence-band top, which frees 2.33 eV. The atoms then move, by 4.5 amu^½ Å in mass-weighted distance, and give 2.04 eV to phonons, so the emission peaks at 0.29 eV. That relaxation includes its change of +0.20 eV from the first supercell to the larger one in r²SCAN, since that cell changed the two charges' energies unequally. Of the first supercell's 1.84 eV, 0.19 eV is the correction for the cell's size, mostly for the ions' polarisation beyond it. The motion and its forces are only those within the cell. The two states' parabolas cross 0.01 eV up, which is the classical barrier to capture without light. Any error in DD-RSH-CAM's gap passes into these energies. With the atoms held, the captured hole's level lies near its band as the supercell's own run has that, which needn't be at the edge from which these energies count. So it may be mixed with that band's states, which would weaken the forces, and the phonons' energy, the Huang–Rhys factor and any emission's width aren't settled. By these energies so much of what the capture frees goes to phonons that it would hardly give light, so its peak is only for information. This hybrid's light, as it's calculated here, wasn't checked against measurement.", "The charge −1 is stable by only 0.04 eV, which is within this method's error, so it may not be stable at all.", "The search can miss holes that are trapped on separate anions, and the hybrid was given a further start for them only where its notes say so, on one choice of atoms. So a state with several holes may lie lower than any here, by some tenths of an eV or more, which would move or add levels on the valence band's side."]}, "run_times": ["HSE06 single point, with a search for lower states, in our DFT code, 2 runs (72 atoms): 341 to 828 s each on 8 vCPUs (Intel Xeon).", "HSE06 relaxation, with a search for lower states, in our DFT code, 7 runs (72 atoms): 165 to 785 s each on 8 vCPUs (AMD EPYC, Intel Xeon).", "HSE06 band edges of the host in our DFT code (8 atoms): 15 s on 16 vCPUs (AMD EPYC).", "HSE06 relaxation of the host's own cell in our DFT code (8 atoms): 34 s on 8 vCPUs (AMD EPYC).", "HSE06 band edges of the host in our DFT code (8 atoms): 35 s on 8 vCPUs (Intel Xeon).", "DD-RSH-CAM single point, with a search for lower states, in our DFT code, 2 runs (72 atoms): 362 to 455 s each on 8 vCPUs (Intel Xeon).", "DD-RSH-CAM relaxation, with a search for lower states, in our DFT code, 7 runs (72 atoms): 224 to 1,988 s each on 8 vCPUs (AMD EPYC, Intel Xeon).", "DD-RSH-CAM band edges of the host in our DFT code (8 atoms): 25 s on 16 vCPUs (AMD EPYC).", "DD-RSH-CAM relaxation of the host's own cell in our DFT code (8 atoms): 42 s on 8 vCPUs (AMD EPYC).", "DD-RSH-CAM band edges of the host in our DFT code (8 atoms): 39 s on 8 vCPUs (AMD EPYC).", "HSE06 single point of a reference in our DFT code, 2 runs (1 to 2 atoms): 15 to 66 s each on 8 vCPUs (Intel Xeon).", "r²SCAN single point, with a search for lower states, in our DFT code, 6 runs (72 atoms): 46 to 133 s each on 8 vCPUs (AMD EPYC, Intel Xeon).", "r²SCAN single point of a reference in our DFT code, 2 runs (1 to 2 atoms): 6 to 10 s each on 8 vCPUs (Intel Xeon).", "G₀W₀ of the host in our DFT code (8 atoms): 34 s on 16 vCPUs (Intel Xeon).", "G₀W₀ of a doped supercell in our DFT code, 3 runs (72 atoms): 28 to 133 s each on 16 vCPUs (AMD EPYC, Intel Xeon)."]}